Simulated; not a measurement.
{"formula": "ZrMn6Ga2Sn4", "space_group": "P6/mmm", "property": "electric field gradients and quadrupole couplings", "method": {"name": "r²SCAN", "program": "dft", "known_error": "In our tests on 74 crystals, none a known magnet or with a U, 83 quadrupole couplings lay typically 10% from the measured ones, but small ones can be far off, and in four salts with nearly degenerate d orbitals Fe's Mössbauer splittings were mostly 1.6 to 3 times too large."}, "notes": ["The gradients are for atoms at rest. Vzz is the tensor's principal value of largest size. A coupling is the size of eQVzz/h, for the isotope's tabulated quadrupole moment Q (Stone, IAEA, INDC(NDS)-0833, 2021). A site's number counts its element's sites in the structure's order.", "Spin–orbit coupling is left out, which can move the gradients at and beside Sn. In our tests it moved some heavy elements' by next to nothing, and Bi's in Bi₂Se₃ by over half.", "The gradients are those of the magnetic state, whose order, uneven filling of the orbitals or slight distortion can give a site a gradient or an asymmetry that the structure's symmetry forbids. Where it makes a site's atoms differ, the largest is given. An NQR line leaves out the hyperfine field of that order, which would split it.", "The remaining notes are on the crystal's structure and ground state.", "r²SCAN puts grey tin, the reference for Sn, about 0.1 eV per atom too far below white tin, the metal (against the real difference in Mehl et al., arXiv:2010.07168). So a metal's formation energy can be about 0.1 eV too high for each Sn atom, as our fit to measured intermetallics also finds, with a wide scatter. That changes its energy above the hull only where elemental Sn is a competing phase.", "r²SCAN can give a metal moments that are too large, or that the real one lacks, and can choose the wrong order.", "r²SCAN's large moments on Mn made several metals' volumes over 5% too large in our tests."], "caution": "Some of these results are doubtful; see the notes after them.", "structure": {"cell": {"a": 5.509, "c": 8.884}, "sites": [["Zr", "1a", 0, 0, 0], ["Mn", "6i", 0.5, 0, 0.2562], ["Ga", "2d", "1/3", "2/3", 0.5], ["Sn", "2c", "1/3", "2/3", 0], ["Sn", "2e", 0, 0, 0.3354]], "relaxed_in": "r²SCAN", "starting_structure": "a calculated one from the Materials Project"}, "values": {"sites": {"Zr": {"Vzz_1e21_V_per_m2": 0.9, "asymmetry": 0.0, "isotope": "91Zr", "quadrupole_coupling_size_MHz": 3.84, "highest_NQR_line_MHz": 1.15}, "Mn": {"Vzz_1e21_V_per_m2": -3.18, "asymmetry": 0.03, "isotope": "55Mn", "quadrupole_coupling_size_MHz": 25.4, "highest_NQR_line_MHz": 7.61}, "Ga": {"Vzz_1e21_V_per_m2": -11.5, "asymmetry": 0.0, "Vzz_axis": "along c", "isotope": "69Ga", "quadrupole_coupling_size_MHz": 47.7, "highest_NQR_line_MHz": 23.8}, "Sn1": {"Vzz_1e21_V_per_m2": -10.2, "asymmetry": 0.0}, "Sn2": {"Vzz_1e21_V_per_m2": null}}}, "ground_state": {"method": "r²SCAN", "program": "dft", "energy_above_hull_meV_per_atom": 50, "magnetic_order": "antiferromagnetic"}, "notes_on_the_results": {"notes": ["In 10²¹ V/m², Vzz comes out as −0.23 (asymmetry 0.00) at Sn2. That isn't given as a value, since it changes much with the k-points.", "By Löwdin's projections, Ga's p orbital along the axis of Vzz holds 1.04 electrons, and the two across it 0.68 each on average. These counts move charge from anions to cations, so they compare only between sites with like neighbours, and to about 0.03 electron. In our tests such counts followed large changes of a gradient, but not always those of about 10%.", "At Zr, Mn and Sn1, a coarser mesh of k-points may change the gradient by up to a quarter, or by 0.04 × 10²¹ V/m² where it is small.", "The remaining notes are on the crystal's structure and ground state.", "Learned potentials relaxed some other structures of this formula and put them higher, and DFT didn't calculate them, so one may still be lower."]}, "run_times": {"this_property": ["r²SCAN single point with electric field gradients, 2 runs (26 atoms, spin-polarised): 59 s (192 k-points) and 93 s (300 k-points) on 16 vCPUs.", "r²SCAN single point (26 atoms, 300 k-points, spin-polarised): 96 s on 16 vCPUs (AMD EPYC).", "Together these used 66 vCPU-minutes."]}}